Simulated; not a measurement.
{"formula": "CeRh2Ge2", "space_group": "I4/mmm", "property": "surface energy and work function", "of": {"face": "(0 0 1)", "termination": "half a plane of Ce, with Ge at 1.31 Å beneath it as cut"}, "method": {"name": "r²SCAN on a slab", "program": "dft"}, "notes": ["The cut leaves half of one plane on each side, and a face that ends in a whole plane can have very different values.", "The cut breaks 23.0 Ce–Ge (3.23 Å), 23.0 Ce–Rh (3.35 Å) and 5.8 Ge–Ge (2.63 Å) bonds per nm², for the two new faces together.", "The slab is bare and stoichiometric. A learned potential (PET-OMat) chose its cut and starting positions, from which r²SCAN relaxed it.", "The remaining notes are on the crystal's structure and ground state.", "r²SCAN leaves the 4f electron of trivalent Ce at the Fermi level, which can make an insulator a metal. A partly filled 4f shell has several states in r²SCAN, and a calculation can end in one that is up to 0.1 eV per atom above the lowest.", "r²SCAN can give a metal moments that are too large, or that the real one lacks, and can choose the wrong order."], "caution": "Some of these results are doubtful; see the notes after them.", "structure": {"cell": {"a": 4.169, "c": 10.473}, "sites": [["Ce", "2a", 0, 0, 0], ["Rh", "4d", 0, 0.5, 0.25], ["Ge", "4e", 0, 0, 0.3745]], "relaxed_in": "r²SCAN", "starting_structure": "a calculated one from the Materials Project", "slab": {"atoms": 20, "thickness_A": 10.5, "surface_cell": {"a": 5.9, "b": 5.9, "gamma": 90.0}}}, "values": {"surface_energy_J_per_m2": null, "work_function_eV": null}, "ground_state": {"method": "r²SCAN", "program": "dft", "energy_above_hull_meV_per_atom": 0, "magnetic_order": "ferromagnetic", "kind_of_order_is_decided_in_this_method": false}, "notes_on_the_results": {"notes": ["Those differ slightly, which adds to the error of any difference between the runs, and can by itself fail a check.", "The slab, or the cell that it's set against, may not have kept the crystal's state of spins and orbitals. So its figures are unreliable, and none is given as a value.", "The remaining notes are on the crystal's structure and ground state.", "Learned potentials relaxed some other structures of this formula and put them higher, and DFT didn't calculate them, so one may still be lower.", "The magnetic order is undecided, since the runs disagree on how the lowest states rank.", "The magnetic order is in doubt, since the runs that ranked the orders may have filled the orbitals differently."], "on_the_method": {"known_error": "None applies, since it gives no value."}}, "run_times": {"this_property": ["The learned potential PET-OMat, first guess at the structure, which DFT may not use (5 atoms): 8 s on 4 vCPUs (AMD EPYC).", "The learned potential PET-OMat, screening and relaxations of candidate slabs, 3 runs (at most 96 atoms): from 34 s (1 face) to 3.0 min (13 faces) on 16 vCPUs, summing to 4.2 min.", "r²SCAN relaxation in a fixed cell, 3 runs (spin-polarised, cell with vacuum): from 87 s (10 atoms, 81 k-points, 4 steps) to 33 min (30 atoms, 36 k-points, 10 steps) on 16 vCPUs (AMD EPYC), summing to 39 min.", "r²SCAN relaxation in a fixed cell (15 atoms, 81 k-points, spin-polarised, cell with vacuum, 4 steps): 11 min on 32 vCPUs (AMD EPYC).", "r²SCAN single point (10 atoms, 169 k-points, spin-polarised, cell with vacuum): 7.6 min on 4 vCPUs (AMD EPYC).", "r²SCAN single point, 2 runs (spin-polarised, cell with vacuum): 3.9 min (20 atoms, 100 k-points) and 23 min (30 atoms, 65 k-points) on 16 vCPUs (AMD EPYC).", "r²SCAN single point (15 atoms, 169 k-points, spin-polarised, cell with vacuum): 13 min on 32 vCPUs (AMD EPYC).", "r²SCAN single point (5 atoms, 13×13×13 k-mesh, spin-polarised): 31 s on 4 vCPUs (AMD EPYC).", "r²SCAN single point, 5 runs (spin-polarised): from 39 s (5 atoms, 2,873 k-points) to 90 s (20 atoms, 91 k-points, cell with vacuum) on 16 vCPUs (AMD EPYC), summing to 5.0 min.", "r²SCAN relaxation in a fixed cell, with its SCF unconverged (15 atoms, 81 k-points, spin-polarised, cell with vacuum): 5.0 min on 16 vCPUs (AMD EPYC).", "r²SCAN single point, with its SCF unconverged (15 atoms, 169 k-points, spin-polarised, cell with vacuum): 7.1 min on 16 vCPUs (AMD EPYC).", "r²SCAN relaxation in a fixed cell (20 atoms, 45 k-points, spin-polarised, cell with vacuum, 8 steps): 1.8 min on 16 vCPUs (AMD EPYC).", "Together these used 37 vCPU-hours.", "These runs were for 5 cuts of its faces together."]}}